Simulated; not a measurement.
{"conductor": "NiAl (CsCl type)", "boundary": "Σ5 (310)[001] symmetric tilt boundary", "disorientation_deg": 36.9, "guest": "O as an interstitial", "series": ["The resistance that guests add to the Σ5 (310)[001] symmetric tilt boundary of NiAl (CsCl type)", "The resistance that O adds to conductors' grain boundaries"], "method": "Landauer transmission at zero bias between two semi-infinite perfect crystals, from plane-wave PAW DFT in our DFT code, in r²SCAN, PBEsol and LAK (the meta-GGA of Lebeda, Aschebrock and Kümmel), all on one structure. The junction's potential comes from a slab of 111 atoms, with about 15 Å or more of each crystal, k-points that span 38 Å or more, a Gaussian smearing of 0.1 eV and no search for lower electronic states. The program then solved that slab again with Fermi–Dirac occupations at 300 K, on k-points that it chose for an error of 1% in the resistance (384 inequivalent ones in r²SCAN, where the table of runs counts the first run's). Each crystal's potential comes from a bulk run of its own. The plane waves fade out smoothly around 540 eV in r²SCAN, 510 eV in PBEsol and 570 eV in LAK. The conductance per area, G, is averaged over the electrons' energies at 300 K, with the atoms at rest, and is summed over 641 inequivalent k-points in r²SCAN, which the program refined. With G₁ and G₂ the perfect crystals' ballistic conductances, the specific resistance is 1/G − (1/G₁ + 1/G₂)/2, a formula that takes the arriving electrons' directions to be randomised. 1 fΩ m² is 10⁻¹⁵ Ω m². Those sizes and methods are of the cell with 3.86 guests per nm². The clean boundary has the same cutoffs, in its own repeat.", "structure_found_by": "The clean boundary is flat, ordered and at 0 K. 664 trials on interatomic potentials, ranked by the learned potential PET-MAD, proposed its forms, at the crystal's own composition. r²SCAN relaxed the best in a periodic bicrystal, whose boundaries are about 13 Å apart, and this is the lowest that ended soundly, or the simplest that ties with it. It was then set between two perfect crystals at r²SCAN's lattice, which were held at the offset of that bicrystal's grains, and r²SCAN relaxed the 19 Å between them again, in a slab with about 7 Å or more of each. At 1.29 guests per nm², a learned potential proposed the guest's sites, r²SCAN relaxed 8 of them, and the lowest sound one was taken. Each denser cell starts from that site in a smaller repeat, with no new search, so it needn't be the lowest form at its coverage, and whether it would form wasn't calculated. Every cell was relaxed as a bicrystal with guests at one of its two boundaries, whose grains could part and slide, and then between perfect crystals as the clean one was. The guests are an ordered array, and not a random one. The dilute guest had no moment over 0.1 μB, so no cell has spin.", "tests": "On 15 ordered grain boundaries in 11 conductors, 25 Å of each crystal in the slab changed the resistance by at most 0.5%. Relaxing a region about 10 Å thicker around each of those boundaries changed its resistance by at most 2%. As a second code, SIESTA with TBtrans repeated 200 of our smaller ordered boundaries in PBEsol, on the same structures and by the same formula. Of those, 95 had a guest, and 183 were drawn at random. It gave no result on 2 more. Our DFT code's whole resistance differed from SIESTA's by a median 1.3%, and by at most 20%. In seven null tests, in which the guest was the host's own atom in a shaken supercell, the resistance came within 1.5% of the clean boundary's, and our margin for a real change is twice that. Without the refined run, what the guests add in the main method moved by a median 0.2% of the clean boundary's resistance, and by at most 3%, in 51 cells of 19 cases. A null test at copper's coherent twin was then 3.6% off, so without that run the margin is 7% at a boundary that reflects under a tenth.", "lab_check": "We found no usable measurement of what a known amount of an impurity adds to a boundary's resistance. On elemental metals' clean boundaries this method missed its lab check, as in earlier studies, since real polycrystals resisted up to several times as much.", "the_dilute_site": {"about": "In r²SCAN, PBEsol and RPBE, on r²SCAN's structures, scaled to each method's lattice, at a fixed length and at 0 K. A negative energy favours the boundary over the guest's lowest such site in the bulk. In 20 tests, twice the area moved such an energy by about 0.04 eV on average (3 to 6% of the mean size), and by 0.2 eV at most. The lab check above isn't of these energies.", "sort": "an added atom", "distance_from_the_boundary's_plane_A": 0.02, "segregation_energy_eV": {"r²SCAN": -2.1, "PBEsol": -1.88, "RPBE": -1.91}}, "by_coverage": [{"guests_per_nm2": 1.29, "guests'_spacing_along_their_rows_and_between_those_A": [8.6, 9.0], "results": {"r²SCAN": {"specific_resistance_fOhm_m2": 0.655, "conductance_per_fOhm_m2": 0.6046, "perfect_crystal's_ballistic_conductance_per_fOhm_m2": 1.0, "percent_of_channels_reflected": 39.6, "program's_estimate_of_the_k_sum's_error_in_the_conductance_percent": 0.9}, "PBEsol": {"specific_resistance_fOhm_m2": 0.632, "conductance_per_fOhm_m2": 0.6153, "perfect_crystal's_ballistic_conductance_per_fOhm_m2": 1.01, "percent_of_channels_reflected": 38.9, "program's_estimate_of_the_k_sum's_error_in_the_conductance_percent": 0.9}, "LAK": {"specific_resistance_fOhm_m2": 0.679, "conductance_per_fOhm_m2": 0.5949, "perfect_crystal's_ballistic_conductance_per_fOhm_m2": 0.998, "percent_of_channels_reflected": 40.4, "program's_estimate_of_the_k_sum's_error_in_the_conductance_percent": 0.9}}, "clean_boundary's_specific_resistance_fOhm_m2": {"r²SCAN": 0.575, "PBEsol": 0.556, "LAK": 0.594}, "added_resistance_fOhm_m2": {"r²SCAN": 0.08, "PBEsol": 0.075, "LAK": 0.084}, "added_as_percent_of_the_clean": {"r²SCAN": 14, "PBEsol": 14, "LAK": 14}, "agreement": "All 3 methods with a value have it raise the resistance, by 14%.", "in_r²SCAN": {"guest's_neighbours_within_1.25_times_its_shortest_bonds_A": {"Al": [1.78, 1.79, 1.8]}, "widening_over_the_clean_boundary_A": 0.07, "grains'_slide_from_the_start_A": 0.01, "largest_change_in_a_distance_under_3.5_A_from_the_start_A": 0.02, "guest's_Bader_charge_e": "left out, as the program doubted its basins"}}, {"guests_per_nm2": 3.86, "guests'_spacing_along_their_rows_and_between_those_A": [2.9, 9.0], "doubts": ["Some of these results are doubtful; see the notes after them."], "results": {"r²SCAN": {"specific_resistance_fOhm_m2": 0.99, "conductance_per_fOhm_m2": 0.5025, "perfect_crystal's_ballistic_conductance_per_fOhm_m2": 0.999, "percent_of_channels_reflected": 49.7, "program's_estimate_of_the_k_sum's_error_in_the_conductance_percent": 0.8}, "PBEsol": {"specific_resistance_fOhm_m2": 0.962, "conductance_per_fOhm_m2": 0.5111, "perfect_crystal's_ballistic_conductance_per_fOhm_m2": 1.01, "percent_of_channels_reflected": 49.2, "program's_estimate_of_the_k_sum's_error_in_the_conductance_percent": 0.8}, "LAK": {"specific_resistance_fOhm_m2": 1.01, "conductance_per_fOhm_m2": 0.4958, "perfect_crystal's_ballistic_conductance_per_fOhm_m2": 0.997, "percent_of_channels_reflected": 50.2, "program's_estimate_of_the_k_sum's_error_in_the_conductance_percent": 0.8}}, "clean_boundary's_specific_resistance_fOhm_m2": {"r²SCAN": 0.575, "PBEsol": 0.556, "LAK": 0.594}, "added_resistance_fOhm_m2": {"r²SCAN": 0.415, "PBEsol": 0.406, "LAK": 0.419}, "added_as_percent_of_the_clean": {"r²SCAN": 72, "PBEsol": 73, "LAK": 71}, "agreement": "All 3 methods with a value have it raise the resistance, by 71% to 73%.", "in_r²SCAN": {"guest's_neighbours_within_1.25_times_its_shortest_bonds_A": {"Al": [1.79, 1.82, 1.83]}, "widening_over_the_clean_boundary_A": 0.22, "grains'_slide_from_the_start_A": 0.41, "largest_change_in_a_distance_under_3.5_A_from_the_start_A": 0.37, "guest's_Bader_charge_e": -1.79}, "notes_on_the_results": {"doubts": ["From its start at the searched site the grains slid by 0.4 Å, and neighbours' distances changed by up to 0.4 Å. So the boundary has changed its form, and the added resistance includes that."]}}], "the_boundary": {"about": "In r²SCAN, for the clean boundary in the periodic bicrystal. A bond joins unlike atoms within 3.1 Å. An atom is disturbed if its neighbours lie, as a root mean square, over a tenth of the shortest bond from their places in either grain.", "lattice_constants_A": [2.864, 2.864, 2.864], "energy_J_m2": 1.22, "excess_volume_A3_per_A2": 0.39, "repeat's_area_A2": 25.9, "the_boundary's_plane_is": "a mirror", "disturbed_atoms_per_nm2": 38.6, "net_bonds_missing_per_nm2": 15.4, "shortest_distances_A": {"bicrystal": {"Al–Al": 2.55, "Al–Ni": 2.41, "Ni–Ni": 2.36}, "bulk": {"Al–Al": 2.86, "Al–Ni": 2.48, "Ni–Ni": 2.86}}}, "structure_at_3.86_guests_per_nm2": {"guest's_place_among_the_atoms_between_counted_from_0": 20, "repeat_in_the_plane_A": [[2.8638, 0.0, 0.0], [0.0, 9.056, 0.0]], "lower_crystal": {"fills_the_heights_below_A": 3.362, "vectors_A": [[2.8638, 0.0, 0.0], [0.0, 9.056, 0.0], [0.0, -2.7168, 0.9056]], "atoms_A": [["Ni", 0.002, 5.427, 4.721], ["Al", 1.434, 4.521, 6.532]]}, "atoms_between_A": [["Al", 1.434, 3.608, 3.823], ["Ni", 0.002, 8.145, 3.796], ["Al", 1.434, 0.899, 4.728], ["Ni", 0.002, 5.429, 4.708], ["Al", 1.434, 7.253, 5.614], ["Ni", 0.002, 2.697, 5.646], ["Al", 1.433, 4.528, 6.522], ["Ni", 0.002, 9.059, 6.547], ["Ni", 0.002, 6.361, 7.405], ["Al", 1.433, 1.793, 7.484], ["Ni", 0.002, 3.625, 8.319], ["Al", 1.433, 8.163, 8.354], ["Al", 1.433, 5.462, 9.213], ["Ni", 0.001, 0.858, 9.361], ["Al", 1.433, 2.724, 10.151], ["Ni", 0.001, 7.296, 10.169], ["Ni", 0.002, 4.528, 10.909], ["Al", 1.433, 0.063, 11.279], ["Al", 1.433, 6.493, 11.87], ["Ni", 0.001, 1.927, 11.927], ["O", 1.432, 5.04, 12.908], ["Ni", 0.001, 8.097, 13.131], ["Al", 1.433, 3.291, 13.397], ["Ni", 0.0, 1.511, 14.386], ["Al", 1.432, 5.964, 14.487], ["Al", 1.432, 8.672, 15.115], ["Ni", 0.0, 4.095, 15.471], ["Ni", 0.0, 6.842, 16.183], ["Al", 1.432, 2.288, 16.211], ["Ni", 0.0, 0.442, 16.989], ["Al", 1.432, 5.037, 17.182], ["Al", 1.432, 7.743, 17.997], ["Ni", 0.0, 3.195, 18.049], ["Al", 1.432, 1.359, 18.877], ["Ni", 0.0, 5.952, 18.966], ["Ni", 0.0, 8.63, 19.824], ["Al", 1.432, 4.114, 19.847], ["Al", 1.432, 6.84, 20.757], ["Ni", 0.0, 2.283, 20.692], ["Al", 1.432, 0.49, 21.634], ["Ni", 0.0, 5.018, 21.654], ["Al", 1.432, 3.194, 22.535], ["Ni", 0.0, 7.737, 22.569]], "upper_crystal": {"fills_the_heights_above_A": 23.002, "vectors_A": [[-2.8638, 0.0, 0.0], [0.0, -9.056, 0.0], [0.0, 2.7168, 0.9056]], "atoms_A": [["Ni", 0.0, -0.417, 19.832], ["Al", -1.432, 0.488, 21.643]]}}, "run_times": ["r²SCAN relaxation between two leads, in our DFT code, 3 runs (74 to 223 atoms): 13 to 41 s each on one H200.", "r²SCAN relaxation of a bicrystal and its third vector, in our DFT code, 2 runs (168 to 169 atoms): 11 to 12 s each on one H200.", "r²SCAN transmission in our DFT code, 3 runs (110 to 331 atoms): 133 to 1,729 s each on one H200.", "PBEsol transmission in our DFT code, 3 runs (110 to 331 atoms): 103 to 1,286 s each on one H200.", "LAK transmission in our DFT code, 3 runs (110 to 331 atoms): 125 to 1,819 s each on one H200.", "r²SCAN relaxation of a bicrystal and its third vector, in our DFT code, 2 runs (56 to 57 atoms): 39 to 163 s each on 16 vCPUs (AMD EPYC)."]}